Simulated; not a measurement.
{"formula": "Ag2ScCl5", "space_group": "Cmcm", "property": "spin–orbit splittings at the band edges", "method": {"name": "r²SCAN with spin–orbit coupling", "program": "dft", "known_error": "In our tests on 11 semiconductors with no atom heavier than tellurium, r²SCAN's split-off energies were typically 5% under the measured ones (in Carrier and Wei, arXiv:cond-mat/0403409), while its gaps are usually too narrow, and its spin splittings have had only one test against measurement (Sakano et al., arXiv:1205.3005)."}, "notes": ["The bands, and so the gap, were made self-consistent with spin–orbit coupling, with no atom moved.", "The crystal has an inversion, which with time reversal keeps every level twofold, so no band's spins are split.", "Coordinates of k are in the reciprocal axes of the conventional cell.", "The remaining notes are on the crystal's structure and ground state.", "r²SCAN+rVV10 puts Cu's and Ag's filled d levels too high, so such a compound's gap is typically 1 to 2 eV too narrow, and can close."], "values": {"r²SCAN_gap_without_the_coupling_eV": 2.82, "r²SCAN_gap_with_the_coupling_eV": 2.79, "valence_top_at": "near k = (0.42, 0, 0)", "conduction_bottom_at": "zone-boundary point k = (0, 1, 0)", "valence_spin_splitting_meV": 0, "valence_spin_splitting_coefficient_α_eV_Å": 0, "conduction_spin_splitting_meV": 0, "conduction_spin_splitting_coefficient_α_eV_Å": 0}, "structure": {"cell": {"a": 4.976, "b": 12.938, "c": 13.052}, "sites": [["Ag", "8f", 0, 0.1522, 0.0531], ["Sc", "4c", 0, 0.8177, 0.25], ["Cl", "4c", 0, 0.2929, 0.25], ["Cl", "8f", 0, 0.0493, 0.6215], ["Cl", "8f", 0, 0.3174, 0.6065]], "relaxed_in": "r²SCAN+rVV10", "starting_structure": "a calculated one from the Alexandria database"}, "ground_state": {"method": "r²SCAN+rVV10", "program": "dft", "energy_above_hull_meV_per_atom": 78, "magnetic_order": "none"}, "notes_on_the_results": {"notes": ["Without the coupling, neither edge is a threefold level that lies clear of the other bands, so no split-off energy is given."]}, "run_times": {"this_property": ["r²SCAN single point, 2 runs (16 atoms): 15 s (24 k-points) and 28 s (96 k-points) on 4 vCPUs (Intel Xeon).", "r²SCAN single point with band energies (16 atoms, 24 k-points, bands at 57 k-points): 12 s on 16 vCPUs (Intel Xeon).", "r²SCAN single point with band energies, 2 runs (16 atoms, 24 k-points): 16 s (bands at 10 k-points) and 25 s (bands at 28 k-points) on 4 vCPUs (Intel Xeon).", "r²SCAN+SOC single point with band energies (16 atoms, 24 k-points, with a search for the band edges over many further k-points): 26 s on 16 vCPUs (Intel Xeon).", "Together these used 16 vCPU-minutes."]}}